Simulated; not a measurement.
{"molecule": "Ir(EtCp)(C2H4)2", "what": "The cross section and rate for the ionisation of (ethylcyclopentadienyl)bis(ethylene)iridium by electrons, with its polarisability, in the gas", "formula": "C11H17Ir", "ligands": {"EtCp": "ethylcyclopentadienyl", "C2H4": "ethylene"}, "about": "Each species is calculated as one molecule in vacuum, in its lowest form found. Molecules are chosen to fill series, and some have never been made.", "series": ["The ions of Ir(C2H4)2X, in the gas", "The ions of Ir(EtCp)(C2H4)ₙ, in the gas"], "method": {"structure": "The lowest form found of the neutral, a singlet, from starts that the learned potential OrbMol-v2 proposed. It was relaxed in ωB97X-D3(BJ), in PySCF.", "cross_section": "The binary-encounter-Bethe (BEB) model of Kim and Rudd (Phys. Rev. A 50, 3954), a formula with no fitted constant, on the binding and kinetic energies of Hartree–Fock orbitals from PySCF 2.15.1. Those are in def2-TZVP. The level with the largest share (98%) of the orbital that ωB97X-D3(BJ)'s ion lacks is moved to ωB97M-V's vertical ionisation energy, as is any that lies above that, and the others keep Hartree–Fock's energies, which are often too deep. The rates depend strongly on those levels, so they're rougher than the peak. It's the total over all the ions that a collision gives, but leaves out excitation followed by autoionisation. Orbitals of like energies are listed together. Atoms beyond Ne have that basis uncontracted, and SBKJC core potentials, after Huo and Kim (Chem. Phys. Lett. 319, 576). Ionisation from those cores is left out.", "on_G₀W₀'s_levels": "The same sum, on ωB97X-D3(BJ)'s orbitals in that basis, with their binding energies from PySCF's G₀W₀ (density-fitted, by analytic continuation), and with no level moved. Each estimates a band of the photoelectron spectrum, without spin–orbit coupling, though beyond about 20 eV a real band often breaks up into satellites. Levels that DFT puts deeper than 40 eV only keep DFT's energies, and are marked so. A level's make-up is Löwdin's, in the free atoms' orbitals.", "dipole_and_polarisability": "ωB97M-V without its VV10 term, in PySCF, with all electrons in x2c-TZVPPall and diffuse functions. The polarisability is the electronic part alone, from the dipole in small static fields."}, "checks_against_measurements": ["On 1 measured peak cross section of a transition metal's compound, BEB on Hartree–Fock's levels is off by 0.30 Å² (2.0%), but that is too few to judge. BEB on G₀W₀'s levels is off by 9.7%.", "The rates, and the cross sections away from the peak, aren't checked.", "On 23 measured first photoelectron bands of transition metals' compounds (mostly closed shells), G₀W₀ is off by a mean of 0.25 eV (2.6%) and at most 0.7 eV, which passes the limit of 5% that was set beforehand. Their deeper levels aren't checked.", "On 16 measured polarisabilities (of hydrides, halides, three metallocenes and OsO4), ωB97M-V is off by a mean of 0.31 Å³ (3.6%), which passes the limit of 6% that was set beforehand, as do its trends. It had no case like this one, so this counts as unchecked."], "vertical_ionisation_energy_eV": {"ωB97M-V": 7.41, "PBE0-D3(BJ)": 7.3, "r²SCAN-D4": 7.24, "B2GP-PLYP-D3(BJ)": 7.38}, "Hartree–Fock_orbitals_[binding_eV,kinetic_eV,electrons]": [[7.6, 33.4, 2, "moved to the ionisation energy"], [9.3, 31.2, 2], [9.7, 55.9, 2], [9.9, 50.7, 2], [10.3, 49.1, 2], [11.1, 40.5, 2], [11.3, 38.5, 2], [11.6, 36.0, 2], [12.8, 30.5, 2], [13.5, 32.5, 4], [13.7, 29.0, 2], [13.9, 32.1, 2], [14.9, 32.7, 4], [15.2, 33.0, 2], [15.5, 33.3, 2], [15.9, 31.1, 4], [16.1, 28.7, 4], [17.0, 24.6, 2], [17.4, 24.4, 2], [19.0, 31.7, 2], [20.1, 31.8, 2], [20.9, 34.8, 4], [21.6, 32.6, 2], [23.3, 35.8, 2], [26.4, 40.5, 4], [27.4, 38.1, 4], [28.8, 36.5, 2], [32.5, 37.8, 2], [66.0, 60.0, 6], [113.5, 45.7, 2], [305.7, 435.9, 22]], "BEB_cross_section_Å²": {"8 eV": 0.152, "10 eV": 0.831, "12 eV": 2.38, "15 eV": 5.54, "20 eV": 12.2, "30 eV": 22.3, "50 eV": 30.7, "70 eV": 32.4, "100 eV": 31.5, "200 eV": 25.0, "500 eV": 14.7, "1000 eV": 8.9}, "its_peak": {"eV": 74, "Å²": 32.5}, "BEB_rate_coefficient_for_Maxwellian_electrons_m³_per_s": {"kT = 2 eV": {"value": 1.3e-15, "with_the_methods'_highest_and_lowest_ionisation_energies": [1.3e-15, 1.4e-15]}, "kT = 3 eV": {"value": 8.5e-15, "with_the_methods'_highest_and_lowest_ionisation_energies": [8.5e-15, 8.8e-15]}, "kT = 5 eV": {"value": 4.8e-14, "with_the_methods'_highest_and_lowest_ionisation_energies": [4.8e-14, 4.9e-14]}, "kT = 10 eV": {"value": 2.3e-13, "with_the_methods'_highest_and_lowest_ionisation_energies": [2.3e-13, 2.3e-13]}}, "on_G₀W₀'s_levels": {"G₀W₀_levels_[binding_eV,kinetic_eV,electrons,make-up]": [[7.4, 35.6, 2, "79% C 2p"], [7.7, 55.0, 2, "82% Ir 5d"], [8.0, 53.4, 2, "74% Ir 5d"], [8.9, 32.9, 2, "93% C 2p"], [9.0, 48.7, 2, "66% Ir 5d, 25% C 2p"], [10.3, 41.3, 2, "56% C 2p, 33% Ir 5d"], [10.5, 33.4, 2, "79% C 2p"], [10.6, 40.1, 2, "68% C 2p, 24% Ir 5d"], [11.8, 31.6, 2, "50% C 2p, 42% H 1s"], [12.5, 32.0, 6, "62% C 2p, 35% H 1s"], [12.9, 33.2, 2, "71% C 2p, 22% H 1s"], [13.5, 34.8, 4, "74% C 2p, 21% H 1s"], [13.7, 31.7, 2, "75% C 2p"], [14.1, 34.0, 2, "71% C 2p, 23% H 1s"], [14.5, 30.3, 8, "65% C 2p, 24% H 1s"], [15.6, 24.9, 4, "68% C 2p, 24% H 1s"], [17.0, 33.3, 2, "59% C 2p, 20% H 1s"], [17.9, 31.4, 2, "50% C 2p, 27% H 1s"], [18.3, 36.1, 2, "50% C 2p, 24% C 2s"], [18.6, 35.1, 2, "35% C 2s, 34% H 1s"], [19.0, 33.4, 2, "36% C 2s, 35% H 1s"], [20.6, 36.6, 2, "38% C 2s, 31% C 2p"], [22.6, 41.3, 4, "54% C 2s, 28% C 2p"], [23.4, 39.0, 4, "61% C 2s, 20% H 1s"], [24.8, 37.3, 2, "59% C 2s, 20% C 2p"], [27.3, 38.3, 2, "63% C 2s, 25% C 2p"], [59.2, 60.5, 6, "98% Ir 5p", "DFT's"], [102.3, 46.8, 2, "95% Ir 5s", "DFT's"], [279.8, 435.5, 22, "99% C 1s", "DFT's"]], "BEB_cross_section_Å²": {"8 eV": 0.187, "10 eV": 1.68, "12 eV": 3.89, "15 eV": 8.34, "20 eV": 16.7, "30 eV": 28.2, "50 eV": 36.9, "70 eV": 38.4, "100 eV": 36.9, "200 eV": 28.8, "500 eV": 16.7, "1000 eV": 10.1}, "its_peak": {"eV": 70, "Å²": 38.4}, "BEB_rate_coefficient_for_Maxwellian_electrons_m³_per_s": {"kT = 2 eV": 2.1e-15, "kT = 3 eV": 1.3e-14, "kT = 5 eV": 6.7e-14, "kT = 10 eV": 3e-13}, "agreement": "Its first level, at 7.42 eV, is 1% below ωB97M-V's vertical ionisation energy without its spin–orbit shift. Its peak is 18% above that on Hartree–Fock's levels, and its rate at kT = 3 eV is 51% above theirs."}, "in_ωB97M-V": {"dipole_moment_D": 1.96, "mean_polarisability_Å³": 23.6}, "atoms_in_ωB97X-D3(BJ)_Å": "Ir 0.000 0.000 0.000; C 0.088 2.216 -0.470; C -0.060 2.083 0.937; C -1.167 2.636 1.793; C -2.507 2.768 1.071; C 1.070 1.329 1.416; C 1.939 1.032 0.317; C 1.299 1.544 -0.863; H -0.604 2.720 -1.142; H -1.278 1.990 2.679; H -0.849 3.622 2.177; H -2.822 1.796 0.662; H -2.444 3.482 0.234; H -3.287 3.132 1.757; H 1.248 1.071 2.460; H 2.902 0.528 0.367; H 1.693 1.494 -1.878; C -1.002 -0.733 -1.696; C 0.252 -1.412 -1.534; H -1.933 -1.274 -1.498; H -1.102 0.026 -2.481; H 1.086 -1.162 -2.199; H 0.257 -2.458 -1.213; C -1.511 -0.883 1.165; C -0.286 -1.618 1.307; H -1.838 -0.230 1.983; H -2.344 -1.331 0.613; H -0.204 -2.611 0.853; H 0.296 -1.519 2.231", "run_times": ["ωB97X-D3(BJ) relaxations of a neutral species, with its vibrations, and its single points in four functionals and with spin–orbit coupling, and its ions at that structure, its Hartree–Fock orbitals and its dipole in small fields, in PySCF (29 atoms): 2,259 s on 16 vCPUs (AMD EPYC).", "ωB97X-D3(BJ) single points of a neutral and its cation, with the neutral's Hartree–Fock orbitals and G0W0 levels, in PySCF (29 atoms): 323 s on 16 vCPUs (Intel Xeon)."]}